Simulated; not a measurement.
{"material": "Zr(0001) on Hf-ended SrHfO₃(101) (orthorhombic perovskite structure)", "family": "metal films on oxides and halides", "design": {"metal": "Zr(0001)", "substrate": "SrHfO3(101):Hf"}, "interface": "Zr(0001) on Hf-ended SrHfO₃(101) (orthorhombic perovskite structure)", "metal_structure": "hcp", "model": "A clean film on a clean face, at 0 K. It is strained to a common cell with at least six of its atoms to a layer, and never to a smaller one or a multiple of that, even where the two lattices match, so it usually meets the face at many different sites. The work of adhesion is the work to part them, or twice the metal's surface energy if that is less. The contact angle follows from it by the Young–Dupré equation.", "method": "r²SCAN+rVV10 with PAW at 450 eV, in the DFT code. The learned potential PET-MAD searched for the face's reconstruction and the film's placing, and DFT relaxed the lowest that it found, with the ceramic's lower half held and the film's outer layers rigid. There is no dipole correction. Each material's crystal and surface energy, and an insulator's band edges, were calculated once beforehand, and aren't among this design's timed runs.", "check_against_measurements": {"summary": "The work of adhesion was compared with published wetting, mostly read at second hand (Harding 1970, Ogino 1973, Li 1992, Gladkikh 2015, and others). Nearly all is of liquid drops, whose works were divided by 0.78, the median ratio of the liquids' measured tensions to the calculated surface energies. On 46 pairs, changes were 0.73 J/m² off, against 0.84 for predicting none, but changes of substrate alone were no better than predicting none, and Fe, Co and Ni on silica came out about 1 J/m² too low. So the least change is supported only for a change of metal. A single contact angle, fitted to all pairs, does better, at 0.60. Pairs that reacted in the laboratory were left out, though some are allowed here, such as Ti on MgO. The angle was not scored, and the height and the barrier are unchecked. Three pairs that were found later, on Y₂O₃ and BaTiO₃, were missed by 0.4 to 0.6 J/m², and leave those figures nearly as they are. Only 16 of the listed crystals were compared, so the rest are unchecked, as are films of Sb, Bi and compounds.", "properties": {"work of adhesion": {"bar": "missed, with an error in a change of 0.73 J/m² where at most 0.45 was allowed, and 73% of signs right where 80% were needed", "least_change_taken_as_resolved": "0.8 J/m²"}}, "failed": {"a work of adhesion's change between two substrates": "an error in a change of 0.68 J/m², against a bar of 0.45 and 0.60 for predicting no change"}}, "warnings": ["This face's ending names its highest atoms, or an ionic crystal's highest cation, which needn't make up its whole outer plane."], "work_of_adhesion_J_per_m2": 2.03, "work_to_part_J_per_m2": 2.03, "work_to_part_before_sides_relax_J_per_m2": 4.42, "work_to_part_by_PET_MAD_J_per_m2": 1.56, "given_back_as_sides_relax_J_per_m2": {"film": 0.34, "ceramic": 2.05}, "contact_angle_degrees": 88, "metal_surface_energy_J_per_m2": 1.95, "ceramic_surface_energy_mean_of_both_faces_J_per_m2": 1.5, "first_layer_above_highest_ceramic_atom_angstrom": 1.31, "first_layer_to_nearest_ceramic_atom": {"Zr–O": {"least_angstrom": 2.11, "mean_angstrom": 2.75, "film_atoms": 15, "film_atoms_near_the_least": 10, "near_means_within_angstrom": 0.35}, "Zr–Hf": {"least_angstrom": 2.91, "mean_angstrom": 3.13, "film_atoms": 15, "film_atoms_near_the_least": 15, "near_means_within_angstrom": 0.35}, "Zr–Sr": {"least_angstrom": 4.01, "mean_angstrom": 4.95, "film_atoms": 15, "film_atoms_near_the_least": 2, "near_means_within_angstrom": 0.35}}, "in_the_top_angstrom_of_a_cell_of_the_bare_face": "8 O and 4 Hf", "area_angstrom2": 132.8, "film_principal_strains": [0.0069, -0.0291], "angle_as_laid_between_film_shortest_in_plane_bond_and_face_shortest_repeat_degrees": 0.0, "k_mesh": [2, 2, 1], "electron_barrier_with_HSE06_edges_eV": 1.42, "ceramic_HSE06_gap_on_its_mesh_eV": 5.88, "barrier_range_over_the_middle_atoms_eV": 0.7, "barrier_definition": "The bulk's HSE06 conduction edge, lined up on the electrostatic potential at the slab's middle atoms, less the slab's r²SCAN+rVV10 Fermi level. The range is the span of those atoms' line-ups. That span is between single sites of a thin, relaxed slab, and isn't the mean's error. In 173 test designs the innermost atoms alone moved the mean by at most about 0.25 eV.", "bulk_HSE06_and_r2SCAN_edges_seconds_on_16_CPUs": 79, "crystals": ["SrHfO₃ is indexed in Pnma, with a = 5.781 Å, b = 8.139 Å, c = 5.754 Å, as DFT relaxed it. It started from the Materials Project's entry mp-3378, which PET-MAD relaxed first."], "structure_relaxed_by_PET_MAD": {"cell_angstrom": [[8.156, -8.139, 0.0], [8.156, 8.139, 0.0], [0.0, 0.0, 31.728]], "elements": ["O", "O", "O", "O", "O", "O", "O", "O", "Hf", "Hf", "Hf", "Hf", "Hf", "Hf", "Hf", "Hf", "O", "O", "O", "O", "O", "O", "O", "O", "Sr", "Sr", "Sr", "Sr", "O", "O", "O", "O", "O", "O", "O", "O", "Sr", "Sr", "Sr", "Sr", "O", "O", "O", "O", "O", "O", "O", "O", "Hf", "Hf", "Hf", "Hf", "Hf", "Hf", "Hf", "Hf", "O", "O", "O", "O", "O", "O", "O", "O", "Sr", "Sr", "Sr", "Sr", "O", "O", "O", "O", "O", "O", "O", "O", "Sr", "Sr", "Sr", "Sr", "O", "O", "O", "O", "O", "O", "O", "O", "Hf", "Hf", "Hf", "Hf", "Hf", "Hf", "Hf", "Hf", "O", "O", "O", "O", "O", "O", "O", "O", "Sr", "Sr", "Sr", "Sr", "O", "O", "O", "O", "O", "O", "O", "O", "Sr", "Sr", "Sr", "Sr", "Zr", "Zr", "Zr", "Zr", "Zr", "Zr", "Zr", "Zr", "Zr", "Zr", "Zr", "Zr", "Zr", "Zr", "Zr", "Zr", "Zr", "Zr", "Zr", "Zr", "Zr", "Zr", "Zr", "Zr", "Zr", "Zr", "Zr", "Zr", "Zr", "Zr", "Zr", "Zr", "Zr", "Zr", "Zr", "Zr", "Zr", "Zr", "Zr", "Zr", "Zr", "Zr", "Zr", "Zr", "Zr", "Zr", "Zr", "Zr", "Zr", "Zr", "Zr", "Zr", "Zr", "Zr", "Zr", "Zr", "Zr", "Zr", "Zr", "Zr"], "positions_angstrom": [[10.732, -1.832, 16.07], [10.888, 5.954, 15.743], [4.132, 3.739, 16.016], [12.736, 3.825, 16.82], [4.057, 0.44, 16.01], [12.81, 0.457, 16.814], [6.512, 2.044, 16.077], [6.972, -5.875, 17.066], [10.0, 0.067, 15.659], [2.09, -0.186, 15.73], [14.512, -0.289, 15.747], [6.128, -0.008, 15.78], [6.18, 4.076, 15.768], [6.339, -3.716, 15.805], [10.34, -3.99, 15.699], [10.066, 4.054, 15.596], [5.95, 6.046, 15.197], [5.909, -1.944, 15.121], [8.146, -0.056, 15.113], [8.269, 7.883, 15.182], [8.343, -3.376, 15.763], [8.197, 4.159, 15.112], [9.778, -6.017, 15.691], [10.679, 2.056, 15.581], [3.997, 2.008, 13.858], [12.263, 2.052, 13.621], [7.861, 2.035, 13.647], [8.15, -6.171, 13.71], [10.433, -3.789, 13.685], [10.674, 4.173, 13.67], [10.628, -0.156, 13.73], [2.407, -0.141, 13.685], [5.831, 0.394, 13.685], [14.07, 0.37, 13.834], [5.848, 3.699, 13.692], [6.116, -4.486, 13.907], [8.251, -2.019, 13.524], [8.242, 6.076, 13.456], [12.304, -2.039, 13.495], [4.109, -1.992, 13.472], [6.293, 6.114, 12.007], [6.313, -2.05, 12.014], [8.196, -4.335, 11.89], [8.197, 3.869, 11.904], [8.191, -7.913, 11.904], [8.193, 0.207, 11.916], [2.362, 2.048, 11.888], [10.518, 2.028, 11.807], [14.314, -0.01, 11.609], [6.138, -0.006, 11.618], [10.225, 0.014, 11.609], [2.088, 0.021, 11.61], [10.23, -4.074, 11.593], [10.236, 4.047, 11.599], [6.133, 4.069, 11.615], [6.184, -4.059, 11.604], [9.936, -2.027, 11.469], [9.975, 6.104, 11.499], [12.282, -0.254, 11.428], [4.116, -0.26, 11.355], [12.264, -3.796, 11.393], [4.148, -3.844, 11.436], [6.018, 2.036, 11.292], [14.105, 2.034, 11.379], [8.139, 2.034, 9.743], [8.139, -6.105, 9.743], [4.013, 2.034, 9.701], [12.169, 2.034, 9.701], [6.409, 4.384, 9.592], [6.409, -3.755, 9.592], [14.565, -0.316, 9.592], [6.409, -0.316, 9.592], [1.866, 0.301, 9.585], [10.022, 0.301, 9.585], [10.022, -4.372, 9.586], [10.022, 3.768, 9.586], [12.403, -2.035, 9.549], [4.247, -2.035, 9.549], [8.297, -2.035, 9.475], [8.297, 6.104, 9.475], [10.555, -2.035, 7.832], [2.399, -2.035, 7.832], [4.136, 3.692, 7.738], [12.292, 3.692, 7.738], [4.136, 0.376, 7.739], [12.293, 0.376, 7.739], [6.572, 2.034, 7.79], [6.572, -6.105, 7.79], [10.256, 0.021, 7.498], [2.1, 0.021, 7.498], [10.256, -4.092, 7.498], [10.256, 4.048, 7.498], [14.327, -0.013, 7.513], [6.171, -0.013, 7.513], [6.171, 4.082, 7.513], [6.171, -4.058, 7.513], [13.905, -2.035, 7.35], [5.749, -2.035, 7.35], [8.219, -0.373, 7.348], [8.219, 7.766, 7.348], [8.219, -3.698, 7.348], [8.219, 4.441, 7.348], [9.945, -6.105, 7.154], [9.945, 2.034, 7.154], [4.154, 2.034, 5.717], [12.31, 2.034, 5.717], [7.92, 2.034, 5.688], [7.92, -6.105, 5.688], [10.437, -3.724, 5.5], [10.437, 4.416, 5.5], [10.438, -0.348, 5.5], [2.281, -0.348, 5.5], [6.045, 0.331, 5.519], [14.201, 0.331, 5.519], [6.045, 3.737, 5.519], [6.045, -4.402, 5.519], [8.526, -2.035, 5.574], [8.526, 6.104, 5.574], [12.217, -2.036, 5.59], [4.061, -2.036, 5.59], [11.514, 2.14, 17.733], [14.358, 0.676, 18.583], [9.059, 7.287, 18.647], [9.132, 0.418, 18.763], [11.729, -1.121, 17.979], [14.503, -2.638, 18.739], [9.077, 3.934, 18.688], [6.316, -1.218, 18.791], [8.88, -2.734, 17.99], [12.055, -4.377, 18.276], [6.564, 2.083, 18.249], [11.621, 5.5, 17.87], [14.263, 3.706, 18.642], [8.95, -5.952, 17.765], [3.858, 0.528, 18.203], [11.178, 3.808, 20.807], [13.762, 2.187, 21.156], [16.486, 0.676, 20.977], [8.369, 2.202, 21.087], [11.213, 0.565, 20.857], [13.765, -1.096, 21.099], [8.37, 5.501, 21.126], [5.631, 0.622, 21.063], [8.386, -1.15, 21.09], [11.068, -2.653, 20.8], [5.626, 3.751, 21.055], [11.154, 7.043, 20.917], [5.608, -2.718, 21.175], [8.403, -4.316, 20.801], [11.01, -5.99, 20.916], [11.898, 2.185, 23.659], [14.617, 0.557, 23.659], [9.179, 7.068, 23.659], [9.179, 0.557, 23.659], [11.898, -1.071, 23.659], [14.617, -2.699, 23.659], [9.179, 3.813, 23.659], [6.46, -1.071, 23.659], [9.179, -2.699, 23.659], [11.898, -4.327, 23.659], [6.46, 2.185, 23.659], [11.898, 5.44, 23.659], [14.617, 3.813, 23.659], [9.179, -5.955, 23.659], [3.742, 0.557, 23.659], [10.992, 3.813, 26.228], [13.71, 2.185, 26.228], [16.429, 0.557, 26.228], [8.273, 2.185, 26.228], [10.992, 0.557, 26.228], [13.71, -1.071, 26.228], [8.273, 5.44, 26.228], [5.554, 0.557, 26.228], [8.273, -1.071, 26.228], [10.992, -2.699, 26.228], [5.554, 3.813, 26.228], [10.992, 7.068, 26.228], [5.554, -2.699, 26.228], [8.273, -4.327, 26.228], [10.992, -5.955, 26.228]]}, "structure_relaxed_by_DFT": {"cell_angstrom": [[8.156, -8.139, 0.0], [8.156, 8.139, 0.0], [0.0, 0.0, 31.728]], "elements": ["O", "O", "O", "O", "O", "O", "O", "O", "Hf", "Hf", "Hf", "Hf", "Hf", "Hf", "Hf", "Hf", "O", "O", "O", "O", "O", "O", "O", "O", "Sr", "Sr", "Sr", "Sr", "O", "O", "O", "O", "O", "O", "O", "O", "Sr", "Sr", "Sr", "Sr", "O", "O", "O", "O", "O", "O", "O", "O", "Hf", "Hf", "Hf", "Hf", "Hf", "Hf", "Hf", "Hf", "O", "O", "O", "O", "O", "O", "O", "O", "Sr", "Sr", "Sr", "Sr", "O", "O", "O", "O", "O", "O", "O", "O", "Sr", "Sr", "Sr", "Sr", "O", "O", "O", "O", "O", "O", "O", "O", "Hf", "Hf", "Hf", "Hf", "Hf", "Hf", "Hf", "Hf", "O", "O", "O", "O", "O", "O", "O", "O", "Sr", "Sr", "Sr", "Sr", "O", "O", "O", "O", "O", "O", "O", "O", "Sr", "Sr", "Sr", "Sr", "Zr", "Zr", "Zr", "Zr", "Zr", "Zr", "Zr", "Zr", "Zr", "Zr", "Zr", "Zr", "Zr", "Zr", "Zr", "Zr", "Zr", "Zr", "Zr", "Zr", "Zr", "Zr", "Zr", "Zr", "Zr", "Zr", "Zr", "Zr", "Zr", "Zr", "Zr", "Zr", "Zr", "Zr", "Zr", "Zr", "Zr", "Zr", "Zr", "Zr", "Zr", "Zr", "Zr", "Zr", "Zr", "Zr", "Zr", "Zr", "Zr", "Zr", "Zr", "Zr", "Zr", "Zr", "Zr", "Zr", "Zr", "Zr", "Zr", "Zr"], "positions_angstrom": [[11.016, -1.74, 15.774], [10.874, 5.903, 15.697], [4.152, 3.722, 16.007], [12.794, 3.874, 16.84], [4.058, 0.354, 15.975], [12.909, 0.498, 16.777], [6.453, 2.03, 16.004], [6.971, -5.724, 16.988], [10.071, 0.097, 15.618], [2.061, -0.229, 15.762], [14.528, -0.329, 15.677], [6.16, -0.049, 15.778], [6.193, 4.097, 15.739], [6.39, -3.798, 15.826], [10.428, -3.803, 15.704], [10.027, 4.02, 15.601], [6.066, 6.021, 15.045], [6.016, -1.991, 15.127], [8.193, -0.042, 15.099], [8.268, 7.923, 15.084], [8.42, -3.376, 15.909], [8.184, 4.094, 15.008], [9.847, -5.956, 15.674], [10.767, 2.066, 15.505], [3.963, 1.989, 13.982], [12.273, 2.076, 13.566], [7.818, 2.014, 13.655], [8.222, -6.165, 13.722], [10.418, -3.751, 13.676], [10.65, 4.185, 13.643], [10.625, -0.103, 13.644], [2.424, -0.176, 13.671], [5.812, 0.364, 13.668], [14.02, 0.355, 13.775], [5.796, 3.664, 13.65], [6.174, -4.498, 13.886], [8.253, -1.995, 13.548], [8.28, 6.049, 13.446], [12.315, -1.988, 13.463], [4.138, -1.999, 13.533], [6.338, 6.109, 11.967], [6.35, -2.053, 12.003], [8.213, -4.369, 11.85], [8.198, 3.837, 11.882], [8.203, -7.88, 11.881], [8.192, 0.223, 11.893], [2.4, 2.049, 11.895], [10.561, 2.035, 11.742], [14.322, -0.006, 11.622], [6.13, -0.003, 11.63], [10.228, 0.017, 11.608], [2.108, 0.017, 11.628], [10.247, -4.072, 11.601], [10.239, 4.049, 11.61], [6.126, 4.057, 11.631], [6.2, -4.062, 11.62], [9.932, -2.029, 11.439], [9.964, 6.105, 11.448], [12.292, -0.268, 11.376], [4.122, -0.282, 11.319], [12.267, -3.776, 11.349], [4.164, -3.829, 11.436], [6.017, 2.027, 11.257], [14.094, 2.036, 11.346], [8.139, 2.034, 9.743], [8.139, -6.105, 9.743], [4.013, 2.034, 9.701], [12.169, 2.034, 9.701], [6.409, 4.384, 9.592], [6.409, -3.755, 9.592], [14.565, -0.316, 9.592], [6.409, -0.316, 9.592], [1.866, 0.301, 9.585], [10.022, 0.301, 9.585], [10.022, -4.372, 9.586], [10.022, 3.768, 9.586], [12.403, -2.035, 9.549], [4.247, -2.035, 9.549], [8.297, -2.035, 9.475], [8.297, 6.104, 9.475], [10.555, -2.035, 7.832], [2.399, -2.035, 7.832], [4.136, 3.692, 7.738], [12.292, 3.692, 7.738], [4.136, 0.376, 7.739], [12.293, 0.376, 7.739], [6.572, 2.034, 7.79], [6.572, -6.105, 7.79], [10.256, 0.021, 7.498], [2.1, 0.021, 7.498], [10.256, -4.092, 7.498], [10.256, 4.048, 7.498], [14.327, -0.013, 7.513], [6.171, -0.013, 7.513], [6.171, 4.082, 7.513], [6.171, -4.058, 7.513], [13.905, -2.035, 7.35], [5.749, -2.035, 7.35], [8.219, -0.373, 7.348], [8.219, 7.766, 7.348], [8.219, -3.698, 7.348], [8.219, 4.441, 7.348], [9.945, -6.105, 7.154], [9.945, 2.034, 7.154], [4.154, 2.034, 5.717], [12.31, 2.034, 5.717], [7.92, 2.034, 5.688], [7.92, -6.105, 5.688], [10.437, -3.724, 5.5], [10.437, 4.416, 5.5], [10.438, -0.348, 5.5], [2.281, -0.348, 5.5], [6.045, 0.331, 5.519], [14.201, 0.331, 5.519], [6.045, 3.737, 5.519], [6.045, -4.402, 5.519], [8.526, -2.035, 5.574], [8.526, 6.104, 5.574], [12.217, -2.036, 5.59], [4.061, -2.036, 5.59], [11.568, 2.12, 17.672], [14.364, 0.669, 18.496], [9.12, 7.328, 18.626], [9.112, 0.407, 18.645], [11.702, -1.205, 17.911], [14.622, -2.661, 18.638], [9.103, 3.822, 18.655], [6.312, -1.139, 18.793], [8.825, -2.797, 18.156], [12.087, -4.292, 18.297], [6.591, 2.107, 18.179], [11.549, 5.511, 17.86], [14.234, 3.746, 18.66], [8.959, -5.933, 17.656], [3.865, 0.451, 18.171], [11.169, 3.794, 20.816], [13.748, 2.154, 21.105], [16.445, 0.685, 20.948], [8.331, 2.129, 21.033], [11.173, 0.582, 20.815], [13.784, -1.082, 21.009], [8.388, 5.493, 21.059], [5.605, 0.682, 21.003], [8.437, -1.182, 21.04], [11.054, -2.652, 20.818], [5.682, 3.772, 20.988], [11.185, 7.076, 20.906], [5.628, -2.757, 21.152], [8.412, -4.356, 20.844], [10.981, -6.039, 20.78], [11.887, 2.169, 23.604], [14.605, 0.541, 23.604], [9.168, 7.052, 23.604], [9.168, 0.541, 23.604], [11.887, -1.087, 23.604], [14.605, -2.715, 23.604], [9.168, 3.797, 23.604], [6.449, -1.087, 23.604], [9.168, -2.715, 23.604], [11.887, -4.343, 23.604], [6.449, 2.169, 23.604], [11.887, 5.424, 23.604], [14.605, 3.797, 23.604], [9.168, -5.971, 23.604], [3.73, 0.541, 23.604], [10.98, 3.797, 26.173], [13.699, 2.169, 26.173], [16.418, 0.541, 26.173], [8.262, 2.169, 26.173], [10.98, 0.541, 26.173], [13.699, -1.087, 26.173], [8.262, 5.424, 26.173], [5.543, 0.541, 26.173], [8.262, -1.087, 26.173], [10.98, -2.715, 26.173], [5.543, 3.797, 26.173], [10.98, 7.052, 26.173], [5.543, -2.715, 26.173], [8.262, -4.343, 26.173], [10.98, -5.971, 26.173]]}, "notes_on_the_results": {"warnings": ["The ceramic's top, from which the height is taken, is at its highest O, and 0.95 Å above the bare face's. Of the atoms in its outer 1 Å, 7 of 16 O have risen by 0.20 to 1.07 Å, 4 of 8 Hf have risen by 0.15 to 0.24 Å and 7 of 16 O have sunk by 0.26 to 0.39 Å. The rest have kept their heights within 0.1 Å."]}, "run_times": ["search of a film's placings with PET-MAD (180 atoms): 248 s on 16 vCPUs (AMD EPYC).", "r²SCAN+rVV10 relaxation of a slab, 6 runs (60 to 180 atoms): 79 to 1,729 s each on 16 vCPUs (AMD EPYC, Intel Xeon).", "r²SCAN+rVV10 levels of a slab (180 atoms): 144 s on 16 vCPUs (AMD EPYC)."]}